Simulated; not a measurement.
{"formula": "VZn3", "space_group": "R-3m", "property": "altermagnetism and spin splitting", "method": {"name": "r²SCAN", "program": "dft", "known_error": "Its classing of a given order agreed with a second analysis for all 137 antiferromagnets in our tests, so it is as sure as the calculated order and structure."}, "notes": ["These values belong to the calculated collinear order, which may well not be the real one, and another order would have others.", "The remaining notes are on the crystal's structure and ground state.", "r²SCAN can give a metal moments that are too large, or that the real one lacks, and can choose the wrong order."], "caution": "The crystal's structure or ground state is in some doubt; see the notes after the results.", "structure": {"cell": {"a": 8.697, "c": 2.545}, "sites": [["V", "3a", 0, 0, 0], ["Zn", "9e", 0.5, 0, 0]], "relaxed_in": "r²SCAN", "starting_structure": "a calculated one from the Alexandria database"}, "values": {"is_altermagnet": false, "largest_spin_moment_within_a_sphere_μB": 1.51}, "ground_state": {"method": "r²SCAN", "program": "dft", "energy_above_hull_meV_per_atom": 51, "magnetic_order": "antiferromagnetic"}, "notes_on_the_results": {"notes": ["In the calculated order, spins are opposed in all of the V–V pairs at 2.55 Å. The real crystal's pattern can be another.", "It isn't an altermagnet, since a translation takes one spin's atoms to the other's, which makes the two spins' bands the same at every k-point. None of the orders that were searched is one.", "The remaining notes are on the crystal's structure and ground state.", "The crystal's relaxation began in space group Imm2 with 4 atoms in the primitive cell, and ended within 0.03 Å of the higher symmetry of space group R-3m.", "The crystal lies 51 meV per atom above another structure of this formula, a measured one (COD 1527225) in space group Pm-3m.", "Against the structure on which the magnetic orders were first compared, the lowest one's relaxation strains the crystal by up to 9.0% and shifts atoms by up to 0.32 Å."]}}